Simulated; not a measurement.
{"formula": "C10H8Cl2HgN2S2", "space_group": "C2/c", "property": "electric field gradients and quadrupole couplings", "method": {"name": "r²SCAN+rVV10", "program": "dft", "known_error": "These runs use's own PAW data, which differ from the ground state's."}, "notes": ["The gradients are for atoms at rest. Vzz is the tensor's principal value of largest size. A coupling is the size of eQVzz/h, for the isotope's tabulated quadrupole moment Q (Stone, IAEA, INDC(NDS)-0833, 2021). A site's number counts its element's sites in the structure's order.", "Spin–orbit coupling is left out, which can move the gradients at and beside Hg. In our tests it moved some heavy elements' by next to nothing, and Bi's in Bi₂Se₃ by over half.", "We haven't compared a gradient at Hg with measurement, so the known error doesn't cover it.", "Our tests had no ²H, and no ¹⁴N in a molecule. Where water or a CH₃, NH₃ or NH₄ group turns, a measured coupling is an average, and can be far smaller.", "The remaining notes are on the crystal's structure and ground state.", "The gap in r²SCAN+rVV10 is typically 20 to 30% too narrow, by our tests."], "values": {"sites": {"N": {"Vzz_1e21_V_per_m2": -6.88, "asymmetry": 0.18, "isotope": "14N", "quadrupole_coupling_size_MHz": 3.4, "highest_NQR_line_MHz": 2.71}, "H1": {"Vzz_1e21_V_per_m2": 2.69, "asymmetry": 0.07, "isotope": "2H", "quadrupole_coupling_size_MHz": 0.186, "highest_NQR_line_MHz": 0.143}, "H2": {"Vzz_1e21_V_per_m2": 2.64, "asymmetry": 0.07, "isotope": "2H", "quadrupole_coupling_size_MHz": 0.182, "highest_NQR_line_MHz": 0.14}, "H3": {"Vzz_1e21_V_per_m2": 2.62, "asymmetry": 0.07, "isotope": "2H", "quadrupole_coupling_size_MHz": 0.181, "highest_NQR_line_MHz": 0.139}, "H4": {"Vzz_1e21_V_per_m2": 2.71, "asymmetry": 0.07, "isotope": "2H", "quadrupole_coupling_size_MHz": 0.187, "highest_NQR_line_MHz": 0.144}, "Hg": {"Vzz_1e21_V_per_m2": -32.0, "asymmetry": 0.19, "Vzz_axis": "towards a neighbouring Cl", "isotope": "201Hg", "quadrupole_coupling_size_MHz": 299, "highest_NQR_line_MHz": 151}, "C1": {"Vzz_1e21_V_per_m2": -3.14, "asymmetry": 0.75}, "C2": {"Vzz_1e21_V_per_m2": 2.79, "asymmetry": 0.26}, "C3": {"Vzz_1e21_V_per_m2": 3.44, "asymmetry": 0.59}, "C4": {"Vzz_1e21_V_per_m2": 3.38, "asymmetry": 0.63}, "C5": {"Vzz_1e21_V_per_m2": 2.66, "asymmetry": 0.21}, "S": {"Vzz_1e21_V_per_m2": -25.1, "asymmetry": 0.8, "isotope": "33S", "quadrupole_coupling_size_MHz": 42.2, "highest_NQR_line_MHz": 23.2}, "Cl": {"Vzz_1e21_V_per_m2": 18.9, "asymmetry": 0.02, "isotope": "35Cl", "quadrupole_coupling_size_MHz": 37.4, "highest_NQR_line_MHz": 18.7}}}, "structure": {"cell": {"a": 12.915, "b": 9.46, "c": 11.171, "beta": 92.19}, "sites": [["N", "8f", 0.024, 0.1663, 0.0876], ["H", "8f", 0.1109, 0.3041, 0.6473], ["H", "8f", 0.1216, 0.1251, 0.4859], ["H", "8f", 0.171, 0.2223, 0.15], ["H", "8f", 0.1949, 0.4076, -0.0026], ["Hg", "4e", 0, -0.0019, 0.25], ["C", "8f", 0.0434, 0.3704, 0.9115], ["C", "8f", 0.0466, 0.29, 0.5834], ["C", "8f", 0.0526, 0.1898, 0.4935], ["C", "8f", 0.1103, 0.2439, 0.0825], ["C", "8f", 0.1235, 0.3472, -0.0032], ["S", "8f", 0.0652, 0.5021, 0.8034], ["Cl", "8f", 0.1796, 0.0484, 0.7898]], "relaxed_in": "r²SCAN+rVV10", "starting_structure": "a measured one from the Crystallography Open Database"}, "ground_state": {"method": "r²SCAN+rVV10", "program": "dft", "energy_above_hull_meV_per_atom": 288, "magnetic_order": "none"}, "run_times": {"this_property": ["r²SCAN+rVV10 single point with electric field gradients (50 atoms, 60 k-points): 83 s on 4 vCPUs (Intel Xeon)."]}}